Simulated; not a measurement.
{"property": "XPS core-level shifts at a defect", "host": "wurtzite AlN", "formula": "AlN", "space_group": "P6_3mc", "defect": "O on a site of N", "symbol": "O_N(+1)", "charge": 1, "series": ["Core-level shifts of the host's atoms around a guest on a site of N in wurtzite AlN"], "method": "Every value is calculated by DFT, and not measured, in the plane-wave PAW program VASP 6.6.1. The cell has 160 sites, on a lattice from r²SCAN in our DFT code, with one mean-value k-point, a cutoff of 410 eV and the PAW files Al_GW, N and O. The start is the lowest state of this charge in an earlier search of many sites, shapes and spins, in r²SCAN and HSE06. Its relaxation is in the meta-GGA r²SCAN, as a closed shell. That state's bonds, charges and core levels are used to choose at most three atoms, within 5.5 Å of the defect. On that structure, r²SCAN, the screened hybrid HSE06 and the GGA PBEsol give each one's binding energy as the difference of two total energies (ΔSCF), without and with a whole core hole. Its electron leaves the cell, the valence electrons relax, and the atoms and the other core electrons are held. The hole has no spin, and there is no spin–orbit coupling. Such an energy holds a constant of the PAW file, so only its shift is given, from a reference in the same supercell. Our own code aligns each cell with the perfect one by its far atoms' core levels, and takes out the potential of a charged defect's images, as Kumagai and Oba's point charges (Phys. Rev. B 89, 195205) in the crystal's calculated static permittivity. Bader charges are from critic2, with the smooth valence density summed in the whole density's basins, so they can differ from all-electron ones. The warm-ups start from neutral atoms' density, which in a charged cell draws a harmless warning from VASP's mixer (BRMIX).", "definitions": "A positive shift is to a higher binding energy. It's that between two peaks of one sample, with one Fermi level, in the limit of few defects. A defect that moves the Fermi level also moves all the peaks together, which isn't counted. A charged defect's own potential is counted, with no screening by free carriers or by a nearby defect of the other sign. The initial-state part is from the Kohn–Sham core level in the ground state, and the screening part is the rest, which is negative where the electrons screen the hole better than at the reference. The final state is the one that an SCF with a closed shell reached, and there are no satellites, widths or intensities. Few atoms lie beside a dilute defect, so a shift doesn't show that its peak could be seen. A small v is a vacancy.", "lab_check": "This method missed its lab check, whose mark was a mean miss of 25%. On 36 shifts of a host's atom with one or two known bonds changed, r²SCAN's mean miss was 0.63 eV, or 56% of the measured shifts' mean size (59% in HSE06 and 52% in PBEsol). Of the 34 that were measured at 0.3 eV or more, it gave 33 the right sign and 1 almost no shift, but it gave the smaller shift of Si–H in silicon the wrong sign. All are lines of O, C, Si, Ge or As, so no metal's line was checked, and none was measured at a lone defect in a bulk crystal. They are of the same bond at a surface, at an interface or in a film, where its strain, screening and charge differ. Our shift was too large in 13 of the 14 where our defect was charged (mostly O–H), and too small in 15 of the 22 where it was neutral. On 6 shifts between two forms of a guest, mostly in heavily doped or implanted samples, r²SCAN's mean miss was 2.55 eV (89%), with every sign right. Most of that miss is from two shifts in SiO₂ between forms of opposite charge, which it made about 2.5 times too large.", "known_error": "In our tests in r²SCAN, a cell about twice as large moved 35 shifts at 16 charged defects by a mean 0.02 eV (1.5% of their mean size) and at most 0.08, and 12 shifts at 6 neutral ones by a mean 0.04 eV (6%) and at most 0.15, at a deep defect in silicon. A cutoff of 600 eV with harder PAW files for the light elements moved 20 shifts by a mean 0.01 eV (0.7%). Like atoms' core levels in the perfect cells differ by up to 0.04 eV, and mostly by under 0.01, so a shift of under 0.1 eV means little. Searching 61 defects again, with three times the random moves, found a lower state at 7 of their 183 stable charges (4%).", "notes": ["O's own line isn't given, as this defect is the reference for O's other forms in this crystal.", "In our tests on a few gas molecules, the frozen core of this PAW file for Al put two Al 2p shifts a mean 0.15 eV (12%) off all-electron ΔSCF's in PySCF."], "lines": [{"line": "Al 2p", "atom": "Al2", "which": "the Al whose bonds the defect changes most, or one of several such, which is on or near a site of its own, 2.0 Å from the nearest part of the defect", "neighbours_in_r²SCAN": "3 N at 1.86 to 1.87 Å and 1 O at 1.95 Å", "Bader_charge_in_r²SCAN_e": 2.41, "against": "the line of Al in the perfect crystal", "shift_eV": {"r²SCAN": 1.2, "HSE06": 1.21, "PBEsol": 1.14}, "agreement_between_methods": "The three methods agree on the sign. They span 0.07 eV, or 6% of their mean size.", "parts_in_r²SCAN_eV": {"initial_state": 1.12, "screening": 0.08}, "alignment_and_images_included_in_r²SCAN_eV": 0.41, "reference_sites_in_r²SCAN": [{"neighbours": "4 N at 1.89 to 1.90 Å", "Bader_charge_e": 2.4}]}, {"line": "N 1s", "atom": "N9", "which": "of the N at and around the defect, the one with the largest initial-state shift, which is on or near a site of its own, 3.1 Å from the nearest part of the defect", "neighbours_in_r²SCAN": "4 Al at 1.87 to 1.91 Å", "Bader_charge_in_r²SCAN_e": -2.39, "against": "the line of N in the perfect crystal", "shift_eV": {"r²SCAN": 0.6, "HSE06": 0.61, "PBEsol": 0.59}, "agreement_between_methods": "The three methods agree on the sign. They span 0.02 eV, or 3% of their mean size.", "parts_in_r²SCAN_eV": {"initial_state": 0.6, "screening": 0.0}, "alignment_and_images_included_in_r²SCAN_eV": 0.4, "reference_sites_in_r²SCAN": [{"neighbours": "4 Al at 1.89 to 1.90 Å", "Bader_charge_e": -2.4}]}], "structure_in_r²SCAN": {"shape": "One O lies on a 4-fold site of N, with 4 Al at 1.95 to 1.98 Å.", "largest_force_eV_per_Å": 0.03, "triplet_above_the_closed_shell_at_this_structure_and_k_point_eV": 5.52, "nearest_and_most_shifted_atoms": {"columns": "atom, x, y and z (Å from the defect's middle), Bader charge (e), and initial-state shift (eV; Al 2p and N 1s) from its own site in the perfect crystal, or for one of the defect's own atoms from its reference", "rows": ["O1 0.000 0.000 0.000 -1.74 –", "Al2 -1.606 0.927 0.617 +2.41 +1.12", "Al3 1.606 0.927 0.617 +2.41 +1.12", "Al4 0.000 -1.854 0.617 +2.41 +1.12", "Al5 0.000 -0.001 -1.975 +2.40 +1.07", "N6 -1.550 0.895 -2.458 -2.40 +0.60", "N7 1.551 0.894 -2.458 -2.40 +0.60", "N8 0.000 -1.792 -2.458 -2.40 +0.60", "N9 -1.539 0.888 2.485 -2.39 +0.60", "N10 1.540 0.888 2.486 -2.39 +0.60", "N11 0.001 -1.778 2.486 -2.39 +0.60", "N12 1.551 -2.675 0.011 -2.40 +0.58", "N13 -1.550 -2.675 0.011 -2.40 +0.58", "N14 1.542 2.681 0.011 -2.40 +0.58", "N15 -1.542 2.681 0.010 -2.40 +0.58", "N16 -3.093 -0.006 0.011 -2.40 +0.58"]}, "primitive_cell_Å": ["3.1071 0.0000 0.0000", "-1.5536 2.6908 0.0000", "0.0000 0.0000 4.9789"], "supercell_matrix": [[-4, 0, 0], [1, -2, 2], [2, 5, 0]], "nearest_image_Å": 12.4}, "run_times": ["r²SCAN relaxation in VASP, with core levels and a triplet's single point (160 atoms): 496 s on 16 vCPUs (AMD EPYC).", "r²SCAN relaxation of the perfect cell in VASP, with core levels (160 atoms): 205 s on 16 vCPUs (AMD EPYC).", "r²SCAN single point in VASP, and its Bader charges in critic2, 2 runs (160 atoms): 228 to 245 s each on 16 vCPUs (AMD EPYC).", "r²SCAN single points without a core hole and with each, in VASP, from a semilocal warm-up, 3 runs (160 atoms): 252 to 500 s each on 16 vCPUs (AMD EPYC).", "HSE06 single point without a core hole, in VASP, from a semilocal warm-up, 2 runs (160 atoms): 359 to 627 s each on 16 vCPUs (Intel Xeon).", "HSE06 single point with a core hole, in VASP, from a semilocal warm-up, 4 runs (160 atoms): 383 to 564 s each on 16 vCPUs (AMD EPYC).", "PBEsol single points without a core hole and with each, in VASP, from a semilocal warm-up, 3 runs (160 atoms): 89 to 161 s each on 16 vCPUs (Intel Xeon).", "PBEsol single point without a core hole, in VASP, from a semilocal warm-up (160 atoms): 59 s on 16 vCPUs (Intel Xeon)."]}